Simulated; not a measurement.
{"formula": "Zr3(AsO4)4(O2)2", "space_group": "P-1", "property": "orbital make-up of the electronic states", "method": {"name": "r²SCAN, with Löwdin's projections of the states", "program": "our DFT code", "known_error": "In our tests on 61 crystals, our DFT code and VASP agreed within 0.05 eV on a centre and 1 point on a share nine times in ten, but another choice of orbitals often changes a share by 10 to 60% of itself, and typically moves a centre by 0.1 eV, or by 0.3 for an early metal's d and 0.7 for a metal's p."}, "notes": ["Our DFT code projects the states on free atoms' orbitals, made orthogonal by Löwdin's method, and our own script averages over energy, so counts and shares are approximate.", "A shell's centre is the mean energy of the middle 80% of its filled states, over all its element's atoms, and its marks are the means around their 10% and 90% points. Its count includes its share of the bonds, so a formally empty shell has one too.", "What a shell has below the lowest energy that is counted, as in the 2s bands of N, O and F, is left out, so its count can be short.", "Energies are from the valence-band top, and states are counted down to −12 eV, or −17 for As 4s. A shell may have gaps between its marks, so its centre is a mean and needn't be a level. Weight in a distant band can pull a mark far out, and the centre too.", "The shares of the highest filled and the lowest empty state are means over any states that are degenerate with them. Those within 0.3 eV can differ, since a flatter band nearby can outweigh that state.", "The rest of the states lies in shells that aren't named, such as most elements' outer s, or in no orbital, as between the atoms. Most metals' empty p shells aren't projected on, so their neighbours' counts and shares take in part of that weight.", "The remaining notes are on the crystal's structure and ground state.", "Where the moments lie on non-metals, the gap in r²SCAN can be far narrower than a hybrid functional's.", "r²SCAN can choose the wrong magnetic order, or give one to a crystal that really has none."], "structure": {"cell": {"a": 5.564, "b": 8.879, "c": 9.444, "alpha": 111.51, "beta": 90.56, "gamma": 90.64}, "sites": [["Zr", "1a", 0, 0, 0], ["Zr", "2i", 0.2748, 0.7251, 0.4235], ["As", "2i", 0.2065, 0.3115, 0.3444], ["As", "2i", 0.2393, 0.1339, 0.7073], ["O", "2i", 0.0236, 0.2626, 0.704], ["O", "2i", 0.0712, 0.6738, 0.5866], ["O", "2i", 0.182, 0.0812, 0.8601], ["O", "2i", 0.1955, 0.1546, 0.1732], ["O", "2i", 0.2363, 0.9674, 0.5506], ["O", "2i", 0.2647, 0.6471, 0.9335], ["O", "2i", 0.2856, 0.79, 0.96], ["O", "2i", 0.2869, 0.4754, 0.3074], ["O", "2i", 0.4101, 0.2716, 0.4557], ["O", "2i", 0.4905, 0.7742, 0.2637]], "relaxed_in": "r²SCAN", "starting_structure": "a calculated one from the Alexandria database"}, "values": {"filled_shells": {"Zr 4d": {"electrons_per_atom": 1.7, "centre_eV": -3.13, "lower_mark_eV": -6.8, "upper_mark_eV": -1.2}, "As 4s": {"electrons_per_atom": 0.5, "centre_eV": -8.1, "lower_mark_eV": -8.4, "upper_mark_eV": -7.4}, "As 4p": {"electrons_per_atom": 1.1, "centre_eV": -4.42, "lower_mark_eV": -5.3, "upper_mark_eV": -2.3}, "O 2p": {"electrons_per_atom": 4.7, "centre_eV": -2.48, "lower_mark_eV": -7.1, "upper_mark_eV": -0.4}}, "shares_within_0.3_eV_of_the_valence_band_top_percent": {"O 2p": 98, "Zr 4d": 1, "the rest": 1}, "shares_within_0.3_eV_of_the_conduction_band_bottom_percent": {"O 2p": 95, "Zr 4d": 3, "the rest": 2}, "shares_of_the_highest_filled_state_percent": {"O 2p": 99, "the rest": 1}, "shares_of_the_lowest_empty_state_percent": {"O 2p": 93, "Zr 4d": 4, "the rest": 3}}, "ground_state": {"method": "r²SCAN", "program": "our DFT code", "energy_above_hull_meV_per_atom": 74, "magnetic_order": "antiferromagnetic"}, "run_times": {"this_property": ["Our DFT code, r²SCAN single point with density of states (27 atoms, 45 k-points, 490-point k-mesh for the density of states, spin-polarised): 6.3 min on 16 vCPUs (AMD EPYC)."]}}